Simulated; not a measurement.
{"series": "Selective deposition: each inhibitor on α-cristobalite SiO₂(101) with 4.9 Cl per nm²", "what_changes": "the inhibitor", "about": "These values are gathered from the members' own records, and the series may have further members that aren't given here. A pair of members is compared in the methods that have both. The methods disagree on it if two put it in opposite orders, each by more than any stated margin, and it's otherwise too close to tell if one is within that margin. Signs are counted likewise. A percentage is null where the mean size is within the margin. Agreement between methods doesn't show that they're right.", "quantities": [{"quantity": "the whole molecule's adsorption energy, in eV", "methods_and_checks": ["Plane-wave PAW DFT on slabs in the DFT code. Learned potentials proposed the structures, r²SCAN+rVV10 converged them, and any other method is a single point on those. Energies have no zero-point terms. The fastest of the searched reactions is taken for each member, by transition-state theory at 250 °C and 10 Pa, so its sort can change along the series. No rate can exceed the gas's collisions with a site. A star marks what is bound to the surface, and an amorphous face is one small patch, whose sites may not be typical. A product can fall back until its by-product leaves, or until a further step uses it up, which is assumed to take a second. An H atom that splits off an arriving molecule on a metal is assumed not to return. This method's transition states missed our check against measurements: r²SCAN+rVV10 put 18 of 19, mostly of small molecules on silicon and metals, lower against the gas than experiments do, and was off by 0.38 eV on average (76% of their mean size, or 3.7 decades in a rate at 250 °C), and rev-vdW-DF2 by 0.30 eV (59%). A second check judged r²SCAN+rVV10's mean errors by pass marks that we fixed beforehand. Its measurements are mostly of small molecules, and its desorptions mostly of weakly bound ones, near 200 K. The 55 free-energy barriers to desorption from metals were 22% off, mostly too high, which passes, but is no better than guessing one value for all (rev-vdW-DF2 was 30% off, mostly too low, and misses). Without Au and Ag r²SCAN+rVV10's error is 32%, which would miss. The 31 on bare oxides and graphite were 18% off, which passes (rev-vdW-DF2 was 29% off, and misses). The 20 prefactors of desorption were 1.5 decades off, mostly too high, which only just passes, but is no better than guessing one value for all. The 16 free-energy barriers to a first reaction on metals were 26% off, mostly too low, which misses (rev-vdW-DF2 was 26% off, mostly too low, and misses). The 14 free-energy barriers to a layer's decomposition on metals were 51% off, mostly too high, which misses, and is no better than guessing one value for all (rev-vdW-DF2 was 50% off, and misses). The worst was four times too high, in a perfect layer that left its fragments no free site, and 3 more layers gave no value. The 10 chances that a precursor reacts at a collision were 4.2 decades off, too high in 8, which misses, and is no better than guessing one value for all (rev-vdW-DF2 was 4.0 decades off, too high in 8, and misses). About half of those references are our estimates from the dose that saturates a face, whereas the calculation is for its best site. The 12 chances that H₂ or CH₄ reacts at a collision with a metal were 1.6 decades off, too high in 12, which passes (rev-vdW-DF2 was 1.0 decades off, too high in 10, and passes). The 43 full layers' densities were 27% off, which misses. On metals the outcome was right for 42 of 43 molecules that react on heating, and 18 of 27 that leave whole, which misses. Another 5 of its slowest cases hadn't ended. No rate was checked for a precursor of Mo, Ru or Hf, on a native oxide, or for any precursor on a layer. These are calculated steps on ideal slabs, and no forecast of whether or where a film grows, even where the methods agree. A rule that we built on such steps called 22 of 50 published cases of selective deposition rightly (44%), where always saying “no selectivity” gets 25."], "members": [{"member": "BuSH [butanethiol]", "r²SCAN+rVV10": -0.41, "rev-vdW-DF2": -0.37, "optB88-vdW": -0.56, "HSE06-D3(BJ)": -0.48, "ωB97M-V": -0.48}, {"member": "SiMe₃(NMe₂) [(dimethylamino)trimethylsilane]", "r²SCAN+rVV10": -0.41, "rev-vdW-DF2": -0.38, "optB88-vdW": -0.58, "HSE06-D3(BJ)": -0.48, "ωB97M-V": -0.46}, {"member": "aniline", "r²SCAN+rVV10": -0.42, "rev-vdW-DF2": -0.38, "optB88-vdW": -0.54, "HSE06-D3(BJ)": -0.48, "ωB97M-V": -0.47}], "agreement": {"margin": 0.03, "all methods": {"on_each_member's_sign": {"agree": 3, "disagree": 0}, "on_each_pair's_order": {"agree": 0, "disagree": 0, "too_close_to_tell": 3}}, "rev-vdW-DF2 against r²SCAN+rVV10": {"on_each_member's_sign": {"agree": 3, "disagree": 0}, "on_each_pair's_order": {"agree": 0, "disagree": 0, "too_close_to_tell": 3}, "mean_difference": 0.0367, "mean_absolute_difference_as_percent_of_the_mean_size": 8.9, "mean_absolute_difference_in_changes_between_members_as_percent_of_their_mean_size": null}, "optB88-vdW against r²SCAN+rVV10": {"on_each_member's_sign": {"agree": 3, "disagree": 0}, "on_each_pair's_order": {"agree": 0, "disagree": 0, "too_close_to_tell": 3}, "mean_difference": -0.147, "mean_absolute_difference_as_percent_of_the_mean_size": 35.5, "mean_absolute_difference_in_changes_between_members_as_percent_of_their_mean_size": null}, "HSE06-D3(BJ) against r²SCAN+rVV10": {"on_each_member's_sign": {"agree": 3, "disagree": 0}, "on_each_pair's_order": {"agree": 0, "disagree": 0, "too_close_to_tell": 3}, "mean_difference": -0.0667, "mean_absolute_difference_as_percent_of_the_mean_size": 16.1, "mean_absolute_difference_in_changes_between_members_as_percent_of_their_mean_size": null}, "ωB97M-V against r²SCAN+rVV10": {"on_each_member's_sign": {"agree": 3, "disagree": 0}, "on_each_pair's_order": {"agree": 0, "disagree": 0, "too_close_to_tell": 3}, "mean_difference": -0.0567, "mean_absolute_difference_as_percent_of_the_mean_size": 13.7, "mean_absolute_difference_in_changes_between_members_as_percent_of_their_mean_size": null}}}, {"quantity": "the energy of the fastest reaction's top, from the reactants, in eV", "methods_and_checks": ["Plane-wave PAW DFT on slabs in the DFT code. Learned potentials proposed the structures, r²SCAN+rVV10 converged them, and any other method is a single point on those. Energies have no zero-point terms. The fastest of the searched reactions is taken for each member, by transition-state theory at 250 °C and 10 Pa, so its sort can change along the series. No rate can exceed the gas's collisions with a site. A star marks what is bound to the surface, and an amorphous face is one small patch, whose sites may not be typical. A product can fall back until its by-product leaves, or until a further step uses it up, which is assumed to take a second. An H atom that splits off an arriving molecule on a metal is assumed not to return. This method's transition states missed our check against measurements: r²SCAN+rVV10 put 18 of 19, mostly of small molecules on silicon and metals, lower against the gas than experiments do, and was off by 0.38 eV on average (76% of their mean size, or 3.7 decades in a rate at 250 °C), and rev-vdW-DF2 by 0.30 eV (59%). A second check judged r²SCAN+rVV10's mean errors by pass marks that we fixed beforehand. Its measurements are mostly of small molecules, and its desorptions mostly of weakly bound ones, near 200 K. The 55 free-energy barriers to desorption from metals were 22% off, mostly too high, which passes, but is no better than guessing one value for all (rev-vdW-DF2 was 30% off, mostly too low, and misses). Without Au and Ag r²SCAN+rVV10's error is 32%, which would miss. The 31 on bare oxides and graphite were 18% off, which passes (rev-vdW-DF2 was 29% off, and misses). The 20 prefactors of desorption were 1.5 decades off, mostly too high, which only just passes, but is no better than guessing one value for all. The 16 free-energy barriers to a first reaction on metals were 26% off, mostly too low, which misses (rev-vdW-DF2 was 26% off, mostly too low, and misses). The 14 free-energy barriers to a layer's decomposition on metals were 51% off, mostly too high, which misses, and is no better than guessing one value for all (rev-vdW-DF2 was 50% off, and misses). The worst was four times too high, in a perfect layer that left its fragments no free site, and 3 more layers gave no value. The 10 chances that a precursor reacts at a collision were 4.2 decades off, too high in 8, which misses, and is no better than guessing one value for all (rev-vdW-DF2 was 4.0 decades off, too high in 8, and misses). About half of those references are our estimates from the dose that saturates a face, whereas the calculation is for its best site. The 12 chances that H₂ or CH₄ reacts at a collision with a metal were 1.6 decades off, too high in 12, which passes (rev-vdW-DF2 was 1.0 decades off, too high in 10, and passes). The 43 full layers' densities were 27% off, which misses. On metals the outcome was right for 42 of 43 molecules that react on heating, and 18 of 27 that leave whole, which misses. Another 5 of its slowest cases hadn't ended. No rate was checked for a precursor of Mo, Ru or Hf, on a native oxide, or for any precursor on a layer. These are calculated steps on ideal slabs, and no forecast of whether or where a film grows, even where the methods agree. A rule that we built on such steps called 22 of 50 published cases of selective deposition rightly (44%), where always saying “no selectivity” gets 25."], "members": [{"member": "BuSH [butanethiol]", "note": "Cl* + BuSH → SBu* + HCl.", "r²SCAN+rVV10": 1.0, "rev-vdW-DF2": 0.98, "optB88-vdW": 0.86, "HSE06-D3(BJ)": 0.94, "ωB97M-V": 1.04}, {"member": "SiMe₃(NMe₂) [(dimethylamino)trimethylsilane]", "note": "Cl* + SiMe₃(NMe₂) → NMe₂* + SiMe₃Cl.", "r²SCAN+rVV10": 1.2, "rev-vdW-DF2": 1.25, "optB88-vdW": 1.06, "HSE06-D3(BJ)": 1.24, "ωB97M-V": 1.13}, {"member": "aniline", "note": "Cl* + aniline → NHPh* + HCl.", "r²SCAN+rVV10": 0.66, "rev-vdW-DF2": 0.72, "optB88-vdW": 0.56, "HSE06-D3(BJ)": 0.63, "ωB97M-V": 0.58}], "agreement": {"margin": 0.03, "all methods": {"on_each_member's_sign": {"agree": 3, "disagree": 0}, "on_each_pair's_order": {"agree": 3, "disagree": 0}}, "rev-vdW-DF2 against r²SCAN+rVV10": {"on_each_member's_sign": {"agree": 3, "disagree": 0}, "on_each_pair's_order": {"agree": 3, "disagree": 0}, "mean_difference": 0.03, "mean_absolute_difference_as_percent_of_the_mean_size": 4.5, "mean_absolute_difference_in_changes_between_members_as_percent_of_their_mean_size": 14.8}, "optB88-vdW against r²SCAN+rVV10": {"on_each_member's_sign": {"agree": 3, "disagree": 0}, "on_each_pair's_order": {"agree": 3, "disagree": 0}, "mean_difference": -0.127, "mean_absolute_difference_as_percent_of_the_mean_size": 13.3, "mean_absolute_difference_in_changes_between_members_as_percent_of_their_mean_size": 7.4}, "HSE06-D3(BJ) against r²SCAN+rVV10": {"on_each_member's_sign": {"agree": 3, "disagree": 0}, "on_each_pair's_order": {"agree": 3, "disagree": 0}, "mean_difference": -0.0167, "mean_absolute_difference_as_percent_of_the_mean_size": 4.5, "mean_absolute_difference_in_changes_between_members_as_percent_of_their_mean_size": 18.5}, "ωB97M-V against r²SCAN+rVV10": {"on_each_member's_sign": {"agree": 3, "disagree": 0}, "on_each_pair's_order": {"agree": 3, "disagree": 0}, "mean_difference": -0.0367, "mean_absolute_difference_as_percent_of_the_mean_size": 6.6, "mean_absolute_difference_in_changes_between_members_as_percent_of_their_mean_size": 22.2}}}, {"quantity": "the fastest reaction's barrier from the bound molecule, in eV", "methods_and_checks": ["Plane-wave PAW DFT on slabs in the DFT code. Learned potentials proposed the structures, r²SCAN+rVV10 converged them, and any other method is a single point on those. Energies have no zero-point terms. The fastest of the searched reactions is taken for each member, by transition-state theory at 250 °C and 10 Pa, so its sort can change along the series. No rate can exceed the gas's collisions with a site. A star marks what is bound to the surface, and an amorphous face is one small patch, whose sites may not be typical. A product can fall back until its by-product leaves, or until a further step uses it up, which is assumed to take a second. An H atom that splits off an arriving molecule on a metal is assumed not to return. This method's transition states missed our check against measurements: r²SCAN+rVV10 put 18 of 19, mostly of small molecules on silicon and metals, lower against the gas than experiments do, and was off by 0.38 eV on average (76% of their mean size, or 3.7 decades in a rate at 250 °C), and rev-vdW-DF2 by 0.30 eV (59%). A second check judged r²SCAN+rVV10's mean errors by pass marks that we fixed beforehand. Its measurements are mostly of small molecules, and its desorptions mostly of weakly bound ones, near 200 K. The 55 free-energy barriers to desorption from metals were 22% off, mostly too high, which passes, but is no better than guessing one value for all (rev-vdW-DF2 was 30% off, mostly too low, and misses). Without Au and Ag r²SCAN+rVV10's error is 32%, which would miss. The 31 on bare oxides and graphite were 18% off, which passes (rev-vdW-DF2 was 29% off, and misses). The 20 prefactors of desorption were 1.5 decades off, mostly too high, which only just passes, but is no better than guessing one value for all. The 16 free-energy barriers to a first reaction on metals were 26% off, mostly too low, which misses (rev-vdW-DF2 was 26% off, mostly too low, and misses). The 14 free-energy barriers to a layer's decomposition on metals were 51% off, mostly too high, which misses, and is no better than guessing one value for all (rev-vdW-DF2 was 50% off, and misses). The worst was four times too high, in a perfect layer that left its fragments no free site, and 3 more layers gave no value. The 10 chances that a precursor reacts at a collision were 4.2 decades off, too high in 8, which misses, and is no better than guessing one value for all (rev-vdW-DF2 was 4.0 decades off, too high in 8, and misses). About half of those references are our estimates from the dose that saturates a face, whereas the calculation is for its best site. The 12 chances that H₂ or CH₄ reacts at a collision with a metal were 1.6 decades off, too high in 12, which passes (rev-vdW-DF2 was 1.0 decades off, too high in 10, and passes). The 43 full layers' densities were 27% off, which misses. On metals the outcome was right for 42 of 43 molecules that react on heating, and 18 of 27 that leave whole, which misses. Another 5 of its slowest cases hadn't ended. No rate was checked for a precursor of Mo, Ru or Hf, on a native oxide, or for any precursor on a layer. These are calculated steps on ideal slabs, and no forecast of whether or where a film grows, even where the methods agree. A rule that we built on such steps called 22 of 50 published cases of selective deposition rightly (44%), where always saying “no selectivity” gets 25."], "members": [{"member": "BuSH [butanethiol]", "note": "Cl* + BuSH → SBu* + HCl.", "r²SCAN+rVV10": 1.41, "rev-vdW-DF2": 1.35, "optB88-vdW": 1.42, "HSE06-D3(BJ)": 1.42, "ωB97M-V": 1.52}, {"member": "SiMe₃(NMe₂) [(dimethylamino)trimethylsilane]", "note": "Cl* + SiMe₃(NMe₂) → NMe₂* + SiMe₃Cl.", "r²SCAN+rVV10": 1.61, "rev-vdW-DF2": 1.63, "optB88-vdW": 1.64, "HSE06-D3(BJ)": 1.72, "ωB97M-V": 1.59}, {"member": "aniline", "note": "Cl* + aniline → NHPh* + HCl.", "r²SCAN+rVV10": 1.07, "rev-vdW-DF2": 1.1, "optB88-vdW": 1.1, "HSE06-D3(BJ)": 1.11, "ωB97M-V": 1.05}], "agreement": {"margin": 0.03, "all methods": {"on_each_member's_sign": {"agree": 3, "disagree": 0}, "on_each_pair's_order": {"agree": 3, "disagree": 0}}, "rev-vdW-DF2 against r²SCAN+rVV10": {"on_each_member's_sign": {"agree": 3, "disagree": 0}, "on_each_pair's_order": {"agree": 3, "disagree": 0}, "mean_difference": -0.00333, "mean_absolute_difference_as_percent_of_the_mean_size": 2.7, "mean_absolute_difference_in_changes_between_members_as_percent_of_their_mean_size": 16.7}, "optB88-vdW against r²SCAN+rVV10": {"on_each_member's_sign": {"agree": 3, "disagree": 0}, "on_each_pair's_order": {"agree": 3, "disagree": 0}, "mean_difference": 0.0233, "mean_absolute_difference_as_percent_of_the_mean_size": 1.7, "mean_absolute_difference_in_changes_between_members_as_percent_of_their_mean_size": 3.7}, "HSE06-D3(BJ) against r²SCAN+rVV10": {"on_each_member's_sign": {"agree": 3, "disagree": 0}, "on_each_pair's_order": {"agree": 3, "disagree": 0}, "mean_difference": 0.0533, "mean_absolute_difference_as_percent_of_the_mean_size": 3.9, "mean_absolute_difference_in_changes_between_members_as_percent_of_their_mean_size": 18.5}, "ωB97M-V against r²SCAN+rVV10": {"on_each_member's_sign": {"agree": 3, "disagree": 0}, "on_each_pair's_order": {"agree": 3, "disagree": 0}, "mean_difference": 0.0233, "mean_absolute_difference_as_percent_of_the_mean_size": 3.7, "mean_absolute_difference_in_changes_between_members_as_percent_of_their_mean_size": 24.1}}}, {"quantity": "the fastest reaction's effective free-energy barrier G at 250 °C and 10 Pa, in eV, such that its rate for a site is (kT/h) exp(−G/kT)", "methods_and_checks": ["Plane-wave PAW DFT on slabs in the DFT code. Learned potentials proposed the structures, r²SCAN+rVV10 converged them, and any other method is a single point on those. Energies have no zero-point terms. The fastest of the searched reactions is taken for each member, by transition-state theory at 250 °C and 10 Pa, so its sort can change along the series. No rate can exceed the gas's collisions with a site. A star marks what is bound to the surface, and an amorphous face is one small patch, whose sites may not be typical. A product can fall back until its by-product leaves, or until a further step uses it up, which is assumed to take a second. An H atom that splits off an arriving molecule on a metal is assumed not to return. This method's transition states missed our check against measurements: r²SCAN+rVV10 put 18 of 19, mostly of small molecules on silicon and metals, lower against the gas than experiments do, and was off by 0.38 eV on average (76% of their mean size, or 3.7 decades in a rate at 250 °C), and rev-vdW-DF2 by 0.30 eV (59%). A second check judged r²SCAN+rVV10's mean errors by pass marks that we fixed beforehand. Its measurements are mostly of small molecules, and its desorptions mostly of weakly bound ones, near 200 K. The 55 free-energy barriers to desorption from metals were 22% off, mostly too high, which passes, but is no better than guessing one value for all (rev-vdW-DF2 was 30% off, mostly too low, and misses). Without Au and Ag r²SCAN+rVV10's error is 32%, which would miss. The 31 on bare oxides and graphite were 18% off, which passes (rev-vdW-DF2 was 29% off, and misses). The 20 prefactors of desorption were 1.5 decades off, mostly too high, which only just passes, but is no better than guessing one value for all. The 16 free-energy barriers to a first reaction on metals were 26% off, mostly too low, which misses (rev-vdW-DF2 was 26% off, mostly too low, and misses). The 14 free-energy barriers to a layer's decomposition on metals were 51% off, mostly too high, which misses, and is no better than guessing one value for all (rev-vdW-DF2 was 50% off, and misses). The worst was four times too high, in a perfect layer that left its fragments no free site, and 3 more layers gave no value. The 10 chances that a precursor reacts at a collision were 4.2 decades off, too high in 8, which misses, and is no better than guessing one value for all (rev-vdW-DF2 was 4.0 decades off, too high in 8, and misses). About half of those references are our estimates from the dose that saturates a face, whereas the calculation is for its best site. The 12 chances that H₂ or CH₄ reacts at a collision with a metal were 1.6 decades off, too high in 12, which passes (rev-vdW-DF2 was 1.0 decades off, too high in 10, and passes). The 43 full layers' densities were 27% off, which misses. On metals the outcome was right for 42 of 43 molecules that react on heating, and 18 of 27 that leave whole, which misses. Another 5 of its slowest cases hadn't ended. No rate was checked for a precursor of Mo, Ru or Hf, on a native oxide, or for any precursor on a layer. These are calculated steps on ideal slabs, and no forecast of whether or where a film grows, even where the methods agree. A rule that we built on such steps called 22 of 50 published cases of selective deposition rightly (44%), where always saying “no selectivity” gets 25."], "members": [{"member": "BuSH [butanethiol]", "note": "Cl* + BuSH → SBu* + HCl. In r²SCAN+rVV10 that rate is 10^-11.6 s⁻¹.", "r²SCAN+rVV10": 2.56, "rev-vdW-DF2": 2.55, "optB88-vdW": 2.42, "HSE06-D3(BJ)": 2.51, "ωB97M-V": 2.61}, {"member": "SiMe₃(NMe₂) [(dimethylamino)trimethylsilane]", "note": "Cl* + SiMe₃(NMe₂) → NMe₂* + SiMe₃Cl. In r²SCAN+rVV10 that rate is 10^-16.1 s⁻¹.", "r²SCAN+rVV10": 3.02, "rev-vdW-DF2": 3.07, "optB88-vdW": 2.88, "HSE06-D3(BJ)": 3.06, "ωB97M-V": 2.95}, {"member": "aniline", "note": "Cl* + aniline → NHPh* + HCl. In r²SCAN+rVV10 that rate is 10^-8.3 s⁻¹.", "r²SCAN+rVV10": 2.22, "rev-vdW-DF2": 2.28, "optB88-vdW": 2.12, "HSE06-D3(BJ)": 2.19, "ωB97M-V": 2.14}], "agreement": {"margin": 0.05, "all methods": {"on_each_member's_sign": {"agree": 3, "disagree": 0}, "on_each_pair's_order": {"agree": 3, "disagree": 0}}, "rev-vdW-DF2 against r²SCAN+rVV10": {"on_each_member's_sign": {"agree": 3, "disagree": 0}, "on_each_pair's_order": {"agree": 3, "disagree": 0}, "mean_difference": 0.0333, "mean_absolute_difference_as_percent_of_the_mean_size": 1.5, "mean_absolute_difference_in_changes_between_members_as_percent_of_their_mean_size": 8.7}, "optB88-vdW against r²SCAN+rVV10": {"on_each_member's_sign": {"agree": 3, "disagree": 0}, "on_each_pair's_order": {"agree": 3, "disagree": 0}, "mean_difference": -0.127, "mean_absolute_difference_as_percent_of_the_mean_size": 4.9, "mean_absolute_difference_in_changes_between_members_as_percent_of_their_mean_size": 5.0}, "HSE06-D3(BJ) against r²SCAN+rVV10": {"on_each_member's_sign": {"agree": 3, "disagree": 0}, "on_each_pair's_order": {"agree": 3, "disagree": 0}, "mean_difference": -0.0133, "mean_absolute_difference_as_percent_of_the_mean_size": 1.5, "mean_absolute_difference_in_changes_between_members_as_percent_of_their_mean_size": 11.3}, "ωB97M-V against r²SCAN+rVV10": {"on_each_member's_sign": {"agree": 3, "disagree": 0}, "on_each_pair's_order": {"agree": 3, "disagree": 0}, "mean_difference": -0.0333, "mean_absolute_difference_as_percent_of_the_mean_size": 2.6, "mean_absolute_difference_in_changes_between_members_as_percent_of_their_mean_size": 16.2}}}]}